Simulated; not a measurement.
{"formula": "C4HF3N2O", "space_group": "P2_1/c", "property": "refractive index and optical absorption", "method": {"name": "r²SCAN+rVV10 by independent particles, moved to HSE06's gap, without excitons, local fields, phonons or spin–orbit coupling", "program": "dft", "known_error": "In our tests on three crystals of molecules or rare-gas atoms the refractive index was 6 to 9% too high, partly because their relaxed cells are denser than the measured ones."}, "notes": ["Local fields, which are strong in a molecule or a molecular ion, would lower the index most along its bonds, and can halve the birefringence, though they hardly changed a carbonate's.", "The onsets rest on HSE06's gap, which is too narrow in such crystals, and leave out excitons, which lower a real edge and so take back much of that error, or reverse it. In our two tests, that gap lay 0.3 and 0.4 eV above the measured edge of absorption.", "Coordinates of k are in the reciprocal axes of the conventional cell.", "The remaining notes are on the crystal's structure and ground state.", "In a crystal of molecules, the gap in r²SCAN+rVV10 was typically 35 to 45% narrower than by G₀W₀ in our tests."], "values": {"refractive_index_at_long_wavelengths": 1.71, "electronic_permittivity": 2.94, "refractive_index_at_589_nm": 1.76, "refractive_index_at_589_nm_by_polarisation": {"at 38° from a": 1.59, "along b": 1.76, "at 48° from c": 1.91}, "birefringence_at_long_wavelengths": 0.305, "birefringence_at_589_nm": 0.324, "abbe_number": 21, "onset_of_direct_absorption_at_1_per_μm_eV": 4.18, "onset_above_band_gap_eV": 0.0, "onset_of_direct_absorption_at_10_per_μm_eV": 4.19, "direct_absorption_at_589_nm_per_μm": 0, "efficiency_of_an_ideal_solar_cell_0.5_μm_thick_by_direct_absorption_percent": 0.0}, "structure": {"cell": {"a": 10.381, "b": 4.783, "c": 9.694, "beta": 99.47}, "sites": [["C", "4e", 0.1572, 0.0526, 0.4476], ["C", "4e", 0.2003, 0.2197, 0.5582], ["C", "4e", 0.2387, 0.6712, 0.9219], ["C", "4e", 0.326, 0.1733, 0.6434], ["H", "4e", 0.4793, 0.6101, 0.163], ["O", "4e", 0.3693, 0.1779, 0.2449], ["N", "4e", 0.3498, 0.726, 0.9962], ["N", "4e", 0.3909, 0.5538, 0.1033], ["F", "4e", 0.0424, 0.0898, 0.3672], ["F", "4e", 0.1279, 0.0726, 0.093], ["F", "4e", 0.1946, 0.6576, 0.3169]], "relaxed_in": "r²SCAN+rVV10", "starting_structure": "a measured one from the Crystallography Open Database"}, "ground_state": {"method": "r²SCAN+rVV10", "program": "dft", "energy_above_hull_meV_per_atom": 325, "magnetic_order": "none"}, "notes_on_the_results": {"notes": ["Every transition is moved up by 0.92 eV, which makes the least direct gap 4.18 eV, as in HSE06. That is also its band gap.", "The transition across r²SCAN+rVV10's least direct gap, at the zone-boundary point k = (0, 0.5, 0), is weak: its Kane energy 2|p|²/m is 0.55 eV, as a mean over polarisations. Several states lie at each end, and the Kane energy is summed over those at one end. The first transition at that point whose mean Kane energy is 1 eV or more lies 0.31 eV higher. But absorption is strong just above that gap, so the transition across the least direct gap doesn't describe the edge.", "Some polarisation reaches 1 per μm at 4.18 eV, and at 4.39 eV all of them do, a spread of 0.21 eV. The first polarisation lies along b and the last at 29° from c, 90° apart.", "Up to 11 eV, the mean ε₂, smoothed by 0.1 eV, has 5 peaks, of which the lowest in energy and the most prominent are 2.2 at 4.5 eV, 8.2 at 6.2 eV, 2.4 at 7.6 eV and 1.1 at 9.7 eV.", "The remaining notes are on the crystal's structure and ground state.", "Its volume ends 5% smaller than in the measured structure from which it began. The calculation leaves out thermal and zero-point expansion."]}, "run_times": {"this_property": ["HSE06 single point with band energies (44 atoms, 12 k-points, bands at 7 k-points): 48 s on 16 vCPUs (Intel Xeon).", "r²SCAN+rVV10 single point with independent-particle optics (44 atoms, 36 k-points, 18-point k-mesh for the optics, 220 bands, k·p interpolation between the k-points): 15 s on 16 vCPUs (AMD EPYC).", "r²SCAN+rVV10 single point with independent-particle optics (44 atoms, 36 k-points, 1 k-point for the optics, 64 empty bands): 13 s on 16 vCPUs (AMD EPYC).", "Together these used 20 vCPU-minutes."]}}